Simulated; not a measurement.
{"formula": "Sr2Ag2Al", "space_group": "C2/m", "property": "orbital make-up of the electronic states", "method": {"name": "r²SCAN, with Löwdin's projections of the states", "program": "our DFT code", "known_error": "In our tests on 61 crystals, our DFT code and VASP agreed within 0.05 eV on a centre and 1 point on a share nine times in ten, but another choice of orbitals often changes a share by 10 to 60% of itself, and typically moves a centre by 0.1 eV, or by 0.3 for an early metal's d and 0.7 for a metal's p."}, "notes": ["Our DFT code projects the states on free atoms' orbitals, made orthogonal by Löwdin's method, and our own script averages over energy, so counts and shares are approximate.", "A shell's centre is the mean energy of the middle 80% of its filled states, over all its element's atoms, and its marks are the means around their 10% and 90% points. Its count includes its share of the bonds, so a formally empty shell has one too.", "Energies are from the Fermi level, and states are counted down to −12 eV, or −17 for Al 3p. A shell may have gaps between its marks, so its centre is a mean and needn't be a level. Weight in a distant band can pull a mark far out, and the centre too.", "Densities of states are of both spins, and are converged to about 5%, except beside narrow peaks and in dips. Those at the Fermi level are averaged over about 0.1 eV, so beside a steep edge they take in its tail.", "The rest of the states lies in shells that aren't named, such as most elements' outer s, or in no orbital, as between the atoms. Most metals' empty p shells aren't projected on, so their neighbours' counts and shares take in part of that weight.", "The empty d shell of Sr is projected on for the shares, and not for the counts.", "The d shell of Sr is wide enough to take in part of the neighbours' states, so its weight at the Fermi level can be too high."], "structure": {"cell": {"a": 11.926, "b": 4.667, "c": 11.455, "beta": 118.55}, "sites": [["Sr", "4i", 0.0027, 0, 0.3336], ["Sr", "4i", 0.1917, 0, 0.1156], ["Ag", "4i", 0.351, 0, 0.44], ["Ag", "4i", 0.5021, 0, 0.1258], ["Al", "4i", 0.2728, 0, 0.6282]], "relaxed_in": "r²SCAN", "starting_structure": "a calculated one from the Alexandria database"}, "values": {"filled_shells": {"Ag 4d": {"electrons_per_atom": 9.9, "centre_eV": -5.14, "lower_mark_eV": -5.6, "upper_mark_eV": -4.6}, "Al 3p": {"electrons_per_atom": 2.8, "centre_eV": -2.0, "lower_mark_eV": -5.3, "upper_mark_eV": -0.2}}, "states_at_the_fermi_level_per_eV_per_atom": 0.61, "mean_states_per_eV_per_atom_in_ranges_from_the_fermi_level": {"−1.5 to 0 eV": 0.46, "−0.3 to 0 eV": 0.56, "0 to 0.3 eV": 0.68, "0 to 1.5 eV": 0.69}, "shares_at_the_fermi_level_percent": {"Sr 4d": 43, "Al 3p": 29, "Ag 4d": 3, "the rest": 25}, "states_at_the_fermi_level_per_eV_per_atom_of_its_element": {"Sr 4d": 0.65, "Ag 4d": 0.044, "Al 3p": 0.87}}, "ground_state": {"method": "r²SCAN", "program": "our DFT code", "energy_above_hull_meV_per_atom": 32, "magnetic_order": "none"}, "notes_on_the_results": {"notes": ["Within 1.5 eV of the Fermi level the density of states, per eV and atom and averaged over about 0.1 eV, is highest (0.86) at +1.35 eV. Within 1.5 eV of the Fermi level it is lowest (0.36) at the lower end of that range.", "The remaining notes are on the crystal's structure and ground state.", "Another structure of this formula, one from Alexandria in space group Immm, lies 26 meV per atom below the crystal."]}, "run_times": {"this_property": ["Our DFT code, r²SCAN single point with density of states, 2 runs (10 atoms, 9×9×9 k-mesh, 16×16×16 k-mesh for the density of states): 3.2 to 7.3 min each on 16 vCPUs (Intel Xeon).", "Of these, the runs added for the analysis of the shells (methods run: r²SCAN) used 1.9 vCPU-hours.", "Of these, the runs added for the analysis of the Fermi level (methods run: r²SCAN) used 51 vCPU-minutes.", "A calculation may also rest on runs that weren't added for it."]}}